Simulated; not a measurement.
{"formula": "Y2Pd2Cu15", "space_group": "R-3m", "property": "plasma frequency and Fermi velocity", "method": {"name": "r²SCAN", "program": "The DFT code and BoltzTraP2 26.3.1", "known_error": "In our tests on 28 metals, its plasma frequencies missed the measured ones by 13% in the median and were mostly too high, most of all in the magnets Fe and FeSn, at 1.7 and 2.6 times the measured."}, "notes": ["BoltzTraP2 interpolated the bands from 4879 irreducible k-points. The sums over the Fermi surface are at 300 K, without spin–orbit coupling. The plasma frequency is Drude's, unscreened. All electrons are taken to have one mean free path λ, which isn't calculated. Correlations that make electrons heavier are left out."], "values": {"plasma_frequency_eV": 4.35, "rms_fermi_velocity_1e5_m_per_s": 5.54, "resistivity_times_mean_free_path_1e-16_ohm_m2": 15.3, "lowest_plasma_frequency_eV": 4.15, "highest_plasma_frequency_eV": 4.73, "resistivity_times_mean_free_path_along_best_axis_1e-16_ohm_m2": 13.6, "resistivity_times_mean_free_path_along_worst_axis_1e-16_ohm_m2": 16.4}, "structure": {"cell": {"a": 8.567, "c": 12.295}, "sites": [["Y", "6c", 0, 0, 0.3388], ["Pd", "6c", 0, 0, 0.1065], ["Cu", "9d", 0.5, 0, 0.5], ["Cu", "18f", 0.2959, 0, 0], ["Cu", "18h", 0.1647, 0.8353, 0.4863]], "relaxed_in": "r²SCAN", "starting_structure": "a calculated one from the Alexandria database"}, "ground_state": {"method": "r²SCAN", "program": "dft", "energy_above_hull_meV_per_atom": 31, "magnetic_order": "none"}, "notes_on_the_results": {"notes": ["The plasma frequency is 4.15 eV in the ab plane and 4.73 along c, with a root mean square of 4.35. On their own k-mesh, these sums have 0.32 states per eV and atom at the Fermi level.", "The resistivity times λ is 16.4 × 10⁻¹⁶ Ω m² in the ab plane and 13.6 along c, with a harmonic mean of 15.3."]}, "run_times": {"this_property": ["r²SCAN single point with band energies, 25 runs (19 atoms, 196 k-points): from 19 s (bands at 50 k-points) to 2.4 min (bands at 443 k-points) on 16 vCPUs, summing to 38 min.", "BoltzTraP2, band interpolation and Boltzmann transport, 5 runs (19 atoms, 7 bands): from 4 s (98 irreducible k-points) to 18 s (1,794 irreducible k-points) on 4 vCPUs (AMD EPYC), summing to 36 s.", "BoltzTraP2, band interpolation and Boltzmann transport (19 atoms, 7 bands, 4,879 irreducible k-points): 84 s on 32 vCPUs (Intel Xeon).", "Together these used 11 vCPU-hours."]}}